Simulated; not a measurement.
{"formula": "RhPt2Zn6", "space_group": "C2/m", "property": "optical response and colour of a metal", "method": {"name": "r²SCAN", "program": "dft", "known_error": "In our tests on 21 metals, its reflectance near 633 nm missed the measured one by 4 percentage points in the median, but by 19 to 28 in copper, TiN and AuAl₂, and in an earlier test by 38 in VN."}, "notes": ["The spectrum is that of independent particles, without local fields or spin–orbit coupling. The free electrons' damping isn't calculated, but taken as 0.1 eV. The transitions between bands are smeared by 0.1 eV, and their lifetimes, which would smooth peaks and dips, are left out.", "A reflectance is a flat surface's at normal incidence, and the colour is that of its mirror reflection in daylight. They and ε are means over polarisations. The film is free-standing and has that mean ε, and the sunlight is AM1.5G. The sphere is far smaller than the wavelength, and a value for a range is a mean over photon energy.", "The lowest plasmon is taken as the first energy at which ε₁ rises through zero with an ε₂ under 2, or under 5 if that zero is sharp. The strongest peak of energy loss can lie far higher. Over 8 eV ε₁ often grazes zero, so the plasmon can be many eV wide, and another zero could have counted. Its energy hasn't been tested against measurement."], "structure": {"cell": {"a": 8.018, "b": 3.965, "c": 8.06, "beta": 101.25}, "sites": [["Rh", "2a", 0, 0, 0], ["Pt", "4i", 0.3196, 0, 0.7646], ["Zn", "4i", 0.0057, 0, 0.3227], ["Zn", "4i", 0.3343, 0, 0.4381], ["Zn", "4i", 0.3369, 0, 0.0999]], "relaxed_in": "r²SCAN", "starting_structure": "a calculated one from the Alexandria database"}, "values": {"unscreened_plasma_energy_of_free_electrons_eV": 6.15, "least_unscreened_plasma_energy_over_polarisations_eV": 4.95, "polarisation_of_plasmon_and_onset": "in the direction in which the crystal conducts best", "lowest_plasmon_eV": 13.07, "interband_onset_eV": null, "reflectance_percent": {"450 nm": 51, "550 nm": 59, "633 nm": 63, "650 nm": 64}, "permittivity_at_633_nm": {"ε1": -7.7, "ε2": 17}, "interband_ε2": {"0.5 eV": 82, "0.75 eV": 37, "1 eV": 27, "1.25 eV": 25, "1.5 eV": 20, "2 eV": 16, "3 eV": 12, "5 eV": 8.5}, "plasmonic_quality_−ε1/ε2_at_633_nm": 0.46, "colour_CIELAB": {"L*": 81, "a*": 0, "b*": 7, "C*": 7}, "sunlight_absorbed_by_an_opaque_piece_percent": 34, "daylight_through_a_10_nm_film_percent": 28, "width_of_hyperbolic_range_eV": 0.0, "absorption_of_a_small_sphere_in_water_um2_per_um3": {"400 to 700 nm": 19, "700 to 1350 nm": 4.5}, "mean_interband_ε2_from_800_to_2500_nm": 33}, "ground_state": {"method": "r²SCAN", "program": "dft", "energy_above_hull_meV_per_atom": 49, "magnetic_order": "none"}, "notes_on_the_results": {"notes": ["The free electrons' plasma energy is 6.15 eV (7.4 at 16° from a, 5.8 along b and 4.9 at 27° from c). The plasmon is given for light polarised in the direction in which the crystal conducts best. With the transitions between bands, the lowest plasmon lies at 13.07 eV, where that polarisation's ε₁ rises through zero and ε₂, with the free electrons' part, is 1.9.", "For light polarised in the direction in which the crystal conducts best, the ε₂ of the transitions between bands is already over 1 at 0.3 eV, the lowest energy that is looked at, so no onset is given. A clear window, in which it stays under 1 just above the plasmon, is looked for only where the plasmon lies under 5 eV.", "At 633 nm, by axis, ε is −13 + 12i at 37° from a, −5.4 + 19i along b and −4.6 + 19i at 49° from c. Depending on the polarisation, the reflectance runs from 58 to 72%, a contrast of 14 points.", "The absorption of a small sphere of it in water has no strong, clear peak between 0.5 and 5 eV, but rises to 55 μm² per μm³ by 5 eV. The sphere's plasmon needs ε₁ near −3.5 and a small ε₂.", "From 4.00 eV to 5.22 eV, ε₁ is negative for one polarisation and positive for another. But to count as hyperbolic it has to be larger in size than ε₂ in both, and no such range is 0.05 eV wide. Within that stretch it comes nearest at 4.71 eV, where ε is −1.3 + 8.6i at 25° from a and 1.3 + 8.6i at 36° from c."]}, "run_times": {"this_property": ["r²SCAN single point with independent-particle optics (9 atoms, 540 k-points, 270-point k-mesh for the optics, 119 bands, k·p interpolation between the k-points): 2.1 min on 4 vCPUs (AMD EPYC)."]}}